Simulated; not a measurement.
{"formula": "C14H19N3O3", "space_group": "P-1", "property": "spin–orbit splittings at the band edges", "method": {"name": "r²SCAN with spin–orbit coupling", "program": "dft", "known_error": "In our tests on 11 semiconductors with no atom heavier than tellurium, r²SCAN's split-off energies were typically 5% under the measured ones (in Carrier and Wei, arXiv:cond-mat/0403409), while its gaps are usually too narrow, and its spin splittings have had only one test against measurement (Sakano et al., arXiv:1205.3005)."}, "notes": ["The bands, and so the gap, were made self-consistent with spin–orbit coupling, with no atom moved.", "The crystal has an inversion, which with time reversal keeps every level twofold, so no band's spins are split.", "Coordinates of k are in the reciprocal axes of the conventional cell.", "The remaining notes are on the crystal's structure and ground state.", "In a crystal of molecules, the gap in r²SCAN+rVV10 was typically 35 to 45% narrower than by G₀W₀ in our tests."], "structure": {"cell": {"a": 7.374, "b": 8.368, "c": 11.727, "alpha": 73.66, "beta": 85.03, "gamma": 73.99}, "sites": [["C", "2i", 0.0458, 0.305, 0.1571], ["C", "2i", 0.055, 0.4155, 0.2367], ["C", "2i", 0.1331, 0.8711, 0.6864], ["C", "2i", 0.1002, 0.8952, 0.8994], ["C", "2i", 0.1187, 0.8581, 0.3504], ["C", "2i", 0.1251, 0.7733, 0.8192], ["C", "2i", 0.271, 0.9651, 0.8978], ["C", "2i", 0.308, 0.6294, 0.853], ["C", "2i", 0.3127, 0.3641, 0.5721], ["C", "2i", 0.3236, 0.7811, 0.3778], ["C", "2i", 0.4076, 0.2085, 0.5469], ["C", "2i", 0.4193, 0.6279, 0.3506], ["C", "2i", 0.4494, 0.8179, 0.9321], ["C", "2i", 0.4802, 0.6982, 0.851], ["H", "2i", -0.0449, 0.6219, 0.936], ["H", "2i", -0.0273, 1.001, 0.8747], ["H", "2i", 0.0216, 0.6485, 0.2404], ["H", "2i", 0.077, 0.8216, 0.9903], ["H", "2i", 0.1747, 0.1994, 0.172], ["H", "2i", 0.1399, 0.0783, 0.3804], ["H", "2i", 0.1826, 0.7787, 0.6335], ["H", "2i", 0.2304, 0.952, 0.6726], ["H", "2i", 0.1655, 0.4233, 0.5494], ["H", "2i", 0.2457, 0.0472, 0.9585], ["H", "2i", 0.2893, 0.0489, 0.8095], ["H", "2i", 0.2888, 0.5518, 0.9435], ["H", "2i", 0.3298, 0.5445, 0.7946], ["H", "2i", 0.3364, 0.1432, 0.5047], ["H", "2i", 0.3467, 0.5622, 0.3094], ["H", "2i", 0.396, 0.411, 0.1213], ["H", "2i", 0.4288, 0.1304, 0.0707], ["H", "2i", 0.4359, 0.7432, 0.0244], ["H", "2i", 0.5103, 0.7673, 0.7599], ["O", "2i", 0.0115, 0.5833, 0.1826], ["O", "2i", 0.0219, 0.7756, 0.3218], ["O", "2i", 0.0997, 0.3569, 0.3412], ["N", "2i", 0.0503, 1.0198, 0.3576], ["N", "2i", 0.3981, 0.4444, 0.6251], ["N", "2i", 0.4116, 0.8653, 0.4268]], "relaxed_in": "r²SCAN+rVV10", "starting_structure": "a measured one from the Crystallography Open Database"}, "values": {"r²SCAN_gap_without_the_coupling_eV": 3.08, "r²SCAN_gap_with_the_coupling_eV": 3.08, "valence_top_at": "zone-boundary point k = (0.5, 0, 0)", "conduction_bottom_at": "zone-boundary point k = (0, 0.5, 0)", "valence_spin_splitting_meV": 0, "valence_spin_splitting_coefficient_α_eV_Å": 0, "conduction_spin_splitting_meV": 0, "conduction_spin_splitting_coefficient_α_eV_Å": 0}, "ground_state": {"method": "r²SCAN+rVV10", "program": "dft", "energy_above_hull_meV_per_atom": 152, "magnetic_order": "none"}, "notes_on_the_results": {"notes": ["Without the coupling, neither edge is a threefold level that lies clear of the other bands, so no split-off energy is given.", "The remaining notes are on the crystal's structure and ground state.", "Its volume ends 7% smaller than in the measured structure from which it began. The calculation leaves out thermal and zero-point expansion."]}, "run_times": {"this_property": ["r²SCAN single point, 2 runs (78 atoms): 11 s (18 k-points) and 45 s (60 k-points) on 16 vCPUs (Intel Xeon).", "r²SCAN single point with band energies, 3 runs (78 atoms, 18 k-points): from 15 s (bands at 15 k-points) to 89 s (bands at 95 k-points) on 16 vCPUs, summing to 2.0 min.", "r²SCAN+SOC single point with band energies (78 atoms, 18 k-points, with a search for the band edges over many further k-points): 47 s on 16 vCPUs (Intel Xeon).", "Together these used 60 vCPU-minutes."]}}